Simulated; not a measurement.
{"formula": "AuV2O6", "space_group": "P-1", "property": "band gap and magnetic moments under pressure", "method": {"name": "r²SCAN+U (U = 1 eV on V), from cells of slightly less and more volume with the shape and atoms relaxed, at 0 K", "program": "dft", "known_error": "In our tests of r²SCAN on nine mostly stiff crystals without moments, the gap's dE/d ln V was on average 1.0 eV from the measured one and its dE/dP 7 meV per GPa, though a soft crystal's error per GPa can be many times that, and those tests say nothing of a magnet's slopes."}, "notes": ["The slopes leave out spin–orbit coupling, which can change them.", "The remaining notes are on the crystal's structure and ground state.", "r²SCAN+U can choose the wrong magnetic order, or give one to a crystal that really has none."], "caution": "Some of these results are doubtful; see the notes after them.", "structure": {"cell": {"a": 3.641, "b": 5.15, "c": 6.761, "alpha": 79.6, "beta": 87.22, "gamma": 79.11}, "sites": [["Au", "1a", 0, 0, 0], ["V", "2i", 0.2207, 0.5481, 0.6759], ["O", "2i", 0.1342, 0.8537, 0.7367], ["O", "2i", 0.2632, 0.3219, 0.8875], ["O", "2i", 0.2635, 0.4851, 0.3954]], "relaxed_in": "r²SCAN+U (U = 1 eV on V)", "starting_structure": "a guess, made by putting other elements into another crystal's structure, and relaxing or resizing it with learned potentials"}, "values": {"gap_slope_with_pressure_meV_per_GPa": 5.8, "gap_slope_with_log_volume_eV": -0.13, "least_direct_gap_slope_with_log_volume_eV": 0.66, "log_moment_slope_with_log_volume": 0.06, "hydrostatic_bulk_modulus_GPa": 22.9}, "ground_state": {"method": "r²SCAN+U", "program": "dft", "energy_above_hull_meV_per_atom": 51, "band_gap_eV": 0.59, "band_gap_with_spin_orbit_eV": 0.55, "magnetic_order": "antiferromagnetic"}, "notes_on_the_results": {"notes": ["With 2% less and more volume (steps of 0.02 in ln V), and the shape and atoms relaxed, in the same magnetic order, the pressure changes by +0.47 and −0.44 GPa, which is a bulk modulus of 22.9 GPa. Each 1% of volume changes a by 0.00%, b by 0.50% and c by 0.24%, and the angles too.", "The r²SCAN+U gap changes by +4 meV when squeezed and by −1 meV when stretched, so dE/d ln V is −0.13 eV and dE/dP is 5.8 meV per GPa. The two sides differ, so that slope is rough.", "The least direct gap changes by −12 meV when squeezed and by +14 meV when stretched, so its dE/d ln V is 0.66 eV and its dE/dP is −28.7 meV per GPa.", "The integral of the spin density's size, which is 0.10 μB per atom, changes by −0.07% when squeezed and by +0.19% when stretched, so d ln m/d ln V is 0.06.", "A slope of under 1 eV in the volume is within the method's error, so even its sign is unsure.", "The remaining notes are on the crystal's structure and ground state.", "The crystal has moments on Au, which has no U, and in our tests on such compounds the gap in r²SCAN+U was typically a third of HSE06's."]}, "run_times": {"this_property": ["r²SCAN+U relaxation in a fixed cell, 11 runs (18 atoms, 176 k-points, spin-polarised): from 26 s (2 steps) to 63 s (6 steps) on 16 vCPUs (AMD EPYC), summing to 8.4 min.", "r²SCAN+U single point with band energies, 3 runs (18 atoms, 176 k-points, bands at 87 k-points, spin-polarised): 26 to 32 s each on 16 vCPUs (AMD EPYC), summing to 85 s.", "Together these used 2.6 vCPU-hours."]}}